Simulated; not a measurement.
{"formula": "NaTm(SO4)2", "space_group": "P2_1/m", "property": "band gap", "method": {"name": "HSE06, without phonons or spin–orbit coupling", "program": "our DFT code"}, "notes": ["Real 4f levels can lie within the gap, and absorb light below it.", "Coordinates of k are in the reciprocal axes of the conventional cell.", "The remaining notes are on the crystal's structure and ground state.", "Tm is calculated as trivalent, with its 4f electrons held in the core, so their moment and levels are left out. Its PAW file is pslibrary's, regenerated with an added f projector that was set by agreement with VASP.", "Tm's empty 4f level may really lie below the conduction band, and narrow the gap."], "values": {"band_gap_eV": 7.86, "gap_type": "indirect", "valence_top_at": "zone-boundary point k = (0.5, 0, 0)", "conduction_bottom_at": "zone-boundary point k = (0, 0.5, 0.5)", "least_direct_gap_eV": 8.04, "least_direct_gap_at": "Γ"}, "structure": {"cell": {"a": 4.629, "b": 6.806, "c": 9.547, "beta": 97.4}, "sites": [["Na", "2e", 0.1234, 0.25, 0.3499], ["Tm", "2e", 0.1455, 0.25, 0.8215], ["S", "2e", 0.6367, 0.25, 0.0719], ["S", "2e", 0.6604, 0.25, 0.5938], ["O", "2e", 0.3153, 0.25, 0.0606], ["O", "2e", 0.3544, 0.25, 0.625], ["O", "2e", 0.6632, 0.25, 0.4423], ["O", "2e", 0.7056, 0.25, 0.9228], ["O", "4f", 0.1823, 0.5787, 0.3349], ["O", "4f", 0.24, 0.5749, 0.8527]], "relaxed_in": "r²SCAN", "starting_structure": "a calculated one from the Materials Project"}, "ground_state": {"method": "r²SCAN", "program": "our DFT code", "energy_above_hull_meV_per_atom": 0, "band_gap_eV": 6.6, "magnetic_order_without_4f_moments": "none"}, "notes_on_the_results": {"notes": ["The remaining notes are on the crystal's structure and ground state.", "An estimate puts this formula's other structure higher. It rests on a stored DFT result in VASP's r²SCAN, shifted by a fit to the scale of our DFT code's r²SCAN. Only the shift depends on a structure that a learned potential relaxed."], "on_the_method": {"known_error": "In our tests on 19 crystals other than halides to which it gave over 6 eV, HSE06 missed the measured gap, mostly an edge of absorption, by 0.65 eV on average, and was usually too narrow."}}, "run_times": {"this_property": ["Our DFT code, HSE06 single point with band energies (24 atoms, 16 k-points, bands at 6 k-points): 95 s on 16 vCPUs (AMD EPYC)."]}}